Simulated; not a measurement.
{"series": "added F (1/4 for each (1×1) cell), on bare close-packed faces of the class: metal", "what_changes": "the material, and with it the slab's cell and thickness", "about": "These values are gathered from the members' own records, and the series may have further members that aren't given here. A pair of members is compared in the methods that have both. The methods disagree on it if two put it in opposite orders, each by more than any stated margin, and it's otherwise too close to tell if one is within that margin. Signs are counted likewise. A percentage is null where the mean size is within the margin. Agreement between methods doesn't show that they're right.", "quantities": [{"quantity": "the mean energy of 1/2 F₂(g) → F(surface), in eV", "methods_and_checks": [{"for": ["bare Ag(111), at 3.5 per nm²", "bare Al(111), at 3.6 per nm²", "bare Au(111), at 3.4 per nm²", "bare Cu(111), at 4.6 per nm²", "bare Ir(111), at 3.9 per nm²", "bare Pd(111), at 3.8 per nm²", "bare Rh(111), at 4.0 per nm²", "bare Ru(0001), at 4.0 per nm²"], "about": "r²SCAN+rVV10, on the lowest structures that a search on learned potentials and DFT's relaxations found. A mean or a change counts from the starting surface. RPBE and rev-vdW-DF2 are single points on the r²SCAN+rVV10 structures and lattice, and of those only rev-vdW-DF2 has dispersion. The cell keeps the untreated lattice, so a modified layer can be strained. Energies have no zero-point, thermal or spin–orbit terms, and none is a barrier. Against measurements, r²SCAN+rVV10 overbound atoms on metals by a mean 12% of their bonds (28% for halogens), where RPBE erred by 5%, and its shifts of levels were off by 38%. Both missed our marks."}, {"for": ["bare Co(0001), at 4.8 per nm²"], "about": "r²SCAN+rVV10, on the lowest structures that a search on learned potentials and DFT's relaxations found. A mean or a change counts from the starting surface. The cell keeps the untreated lattice, so a modified layer can be strained. Energies have no zero-point, thermal or spin–orbit terms, and none is a barrier. Against measurements, r²SCAN+rVV10 overbound atoms on metals by a mean 12% of their bonds (28% for halogens), where RPBE erred by 5%, and its shifts of levels were off by 38%. Both missed our marks."}], "members": [{"member": "bare Ag(111), at 3.5 per nm²", "note": "The added atoms lie on the surface, and break none of its back bonds.", "r²SCAN+rVV10": -2.9, "RPBE": -2.22, "rev-vdW-DF2": -2.53}, {"member": "bare Al(111), at 3.6 per nm²", "note": "Back bonds broken in the cell: 7. Added atoms that lie beneath a neighbour: 0. Atoms other than H, N, O, S and halogens that lie over 1.2 Å from the starting places that they best match: 1 Al (up to 3.7 Å; 1 lifted by over 1.5 Å, and at most 2.2). New bonds among the surface's own atoms: 1 Al–Al.", "r²SCAN+rVV10": -4.39, "RPBE": -3.92, "rev-vdW-DF2": -4.24}, {"member": "bare Au(111), at 3.4 per nm²", "note": "The added atoms lie on the surface, and break none of its back bonds.", "r²SCAN+rVV10": -1.98, "RPBE": -1.31, "rev-vdW-DF2": -1.69}, {"member": "bare Co(0001), at 4.8 per nm²", "note": "The added atoms lie on the surface, and break none of its back bonds. Its own record lists a doubt.", "r²SCAN+rVV10": -3.75, "RPBE": -2.85, "rev-vdW-DF2": -3.2}, {"member": "bare Cu(111), at 4.6 per nm²", "note": "The added atoms lie on the surface, and break none of its back bonds.", "r²SCAN+rVV10": -3.19, "RPBE": -2.43, "rev-vdW-DF2": -2.8}, {"member": "bare Ir(111), at 3.9 per nm²", "note": "The added atoms lie on the surface, and break none of its back bonds.", "r²SCAN+rVV10": -2.65, "RPBE": -2.14, "rev-vdW-DF2": -2.44}, {"member": "bare Pd(111), at 3.8 per nm²", "note": "The added atoms lie on the surface, and break none of its back bonds. Its own record lists a doubt.", "r²SCAN+rVV10": -2.52, "RPBE": -1.78, "rev-vdW-DF2": -2.14}, {"member": "bare Rh(111), at 4.0 per nm²", "note": "The added atoms lie on the surface, and break none of its back bonds. Its own record lists a doubt.", "r²SCAN+rVV10": -2.88, "RPBE": -2.22, "rev-vdW-DF2": -2.58}, {"member": "bare Ru(0001), at 4.0 per nm²", "note": "The added atoms lie on the surface, and break none of its back bonds.", "r²SCAN+rVV10": -3.35, "RPBE": -2.74, "rev-vdW-DF2": -3.09}], "agreement": {"margin": 0.03, "RPBE against r²SCAN+rVV10": {"on_each_member's_sign": {"agree": 9, "disagree": 0}, "on_each_pair's_order": {"agree": 35, "disagree": 0, "too_close_to_tell": 1}, "mean_difference": 0.667, "mean_absolute_difference_as_percent_of_the_mean_size": 21.7, "mean_absolute_difference_in_changes_between_members_as_percent_of_their_mean_size": 18.3}, "rev-vdW-DF2 against r²SCAN+rVV10": {"on_each_member's_sign": {"agree": 9, "disagree": 0}, "on_each_pair's_order": {"agree": 35, "disagree": 0, "too_close_to_tell": 1}, "mean_difference": 0.322, "mean_absolute_difference_as_percent_of_the_mean_size": 10.5, "mean_absolute_difference_in_changes_between_members_as_percent_of_their_mean_size": 16.4}}}, {"quantity": "the change of the work function, in eV", "methods_and_checks": [{"for": ["bare Ag(111), at 3.5 per nm²", "bare Au(111), at 3.4 per nm²", "bare Cu(111), at 4.6 per nm²", "bare Ir(111), at 3.9 per nm²", "bare Pd(111), at 3.8 per nm²", "bare Rh(111), at 4.0 per nm²", "bare Ru(0001), at 4.0 per nm²"], "about": "r²SCAN+rVV10, on the lowest structures that a search on learned potentials and DFT's relaxations found. A mean or a change counts from the starting surface. RPBE and rev-vdW-DF2 are single points on the r²SCAN+rVV10 structures and lattice, and of those only rev-vdW-DF2 has dispersion. The cell keeps the untreated lattice, so a modified layer can be strained. Energies have no zero-point, thermal or spin–orbit terms, and none is a barrier. Against measurements, r²SCAN+rVV10 overbound atoms on metals by a mean 12% of their bonds (28% for halogens), where RPBE erred by 5%, and its shifts of levels were off by 38%. Both missed our marks."}, {"for": ["bare Al(111), at 3.6 per nm²"], "about": "r²SCAN+rVV10, on the lowest structures that a search on learned potentials and DFT's relaxations found. A mean or a change counts from the starting surface. RPBE and rev-vdW-DF2 are single points on the r²SCAN+rVV10 structures and lattice, and of those only rev-vdW-DF2 has dispersion. The cell keeps the untreated lattice, so a modified layer can be strained. Energies have no zero-point, thermal or spin–orbit terms, and none is a barrier. Against measurements, r²SCAN+rVV10 overbound atoms on metals by a mean 12% of their bonds (28% for halogens), where RPBE erred by 5%, and its shifts of levels were off by 38%. Both missed our marks. A rebuilt layer's shift of levels depends on the structure that its search ended in, which all the methods share. In 76 such layers a second search moved it by a mean 22% (0.24 eV) in r²SCAN+rVV10, and by up to 2 eV, with a change of sign. It moved 78 plain overlayers' shifts by a mean 4%, and seven of those by 0.05 to 0.5 eV."}, {"for": ["bare Co(0001), at 4.8 per nm²"], "about": "r²SCAN+rVV10, on the lowest structures that a search on learned potentials and DFT's relaxations found. A mean or a change counts from the starting surface. The cell keeps the untreated lattice, so a modified layer can be strained. Energies have no zero-point, thermal or spin–orbit terms, and none is a barrier. Against measurements, r²SCAN+rVV10 overbound atoms on metals by a mean 12% of their bonds (28% for halogens), where RPBE erred by 5%, and its shifts of levels were off by 38%. Both missed our marks."}], "members": [{"member": "bare Ag(111), at 3.5 per nm²", "r²SCAN+rVV10": 1.07, "RPBE": 1.06, "rev-vdW-DF2": 1.06}, {"member": "bare Al(111), at 3.6 per nm²", "r²SCAN+rVV10": 0.73, "RPBE": 0.74, "rev-vdW-DF2": 0.76}, {"member": "bare Au(111), at 3.4 per nm²", "r²SCAN+rVV10": 0.94, "RPBE": 0.9, "rev-vdW-DF2": 0.89}, {"member": "bare Co(0001), at 4.8 per nm²", "note": "Its own record lists a doubt.", "r²SCAN+rVV10": 0.55, "RPBE": 0.48, "rev-vdW-DF2": 0.49}, {"member": "bare Cu(111), at 4.6 per nm²", "r²SCAN+rVV10": 0.67, "RPBE": 0.66, "rev-vdW-DF2": 0.69}, {"member": "bare Ir(111), at 3.9 per nm²", "r²SCAN+rVV10": 1.17, "RPBE": 1.09, "rev-vdW-DF2": 1.09}, {"member": "bare Pd(111), at 3.8 per nm²", "note": "Its own record lists a doubt.", "r²SCAN+rVV10": 0.93, "RPBE": 0.88, "rev-vdW-DF2": 0.84}, {"member": "bare Rh(111), at 4.0 per nm²", "note": "Its own record lists a doubt.", "r²SCAN+rVV10": 0.66, "RPBE": 0.59, "rev-vdW-DF2": 0.57}, {"member": "bare Ru(0001), at 4.0 per nm²", "r²SCAN+rVV10": 0.56, "RPBE": 0.53, "rev-vdW-DF2": 0.52}], "agreement": {"margin": 0.03, "RPBE against r²SCAN+rVV10": {"on_each_member's_sign": {"agree": 9, "disagree": 0}, "on_each_pair's_order": {"agree": 32, "disagree": 0, "too_close_to_tell": 4}, "mean_difference": -0.0389, "mean_absolute_difference_as_percent_of_the_mean_size": 5.1, "mean_absolute_difference_in_changes_between_members_as_percent_of_their_mean_size": 14.1}, "rev-vdW-DF2 against r²SCAN+rVV10": {"on_each_member's_sign": {"agree": 9, "disagree": 0}, "on_each_pair's_order": {"agree": 32, "disagree": 0, "too_close_to_tell": 4}, "mean_difference": -0.0411, "mean_absolute_difference_as_percent_of_the_mean_size": 6.5, "mean_absolute_difference_in_changes_between_members_as_percent_of_their_mean_size": 20.1}}}]}